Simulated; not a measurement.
{"series": "Quadrupole couplings: perfect cells of amorphous In–Ga–Zn oxides with In:Ga = 1:3", "what_changes": "Zn's share of the cations, and the rate of cooling where the members' names differ in it", "about": "These values are gathered from the members' own records, and the series may have further members that aren't given here. A pair of members is compared in the methods that have both. The methods disagree on it if two put it in opposite orders, each by more than any stated margin, and it's otherwise too close to tell if one is within that margin. Signs are counted likewise. A percentage is null where the mean size is within the margin. Agreement between methods doesn't show that they're right.", "quantities": [{"quantity": "the mean over a film of the mean size of ¹¹⁵In's C_Q over a cell's atoms, in MHz", "methods_and_checks": ["Plane-wave PAW DFT in VASP 6.6.1, with the potentials In_d, Ga_d_GW, Zn, O and H, at 450 eV, in a periodic amorphous cell of about 72 metal atoms, made self-consistent at the one k-point (¼, ¼, ¼). Each run begins with a rough one in PBEsol, which in a charged cell gives a BRMIX warning, as it starts from neutral atoms. Every run is a single point at a structure that r²SCAN relaxed in our DFT code, in a cell that a learned potential had quenched. r²SCAN and LAK are meta-GGAs, and HSE06 is a screened hybrid. A quadrupole coupling, as NMR sees it, is C_Q = eQV_zz/h, where V_zz is the largest principal value in size of the electric field gradient at the nucleus, with the atoms at rest and no spin. η is that tensor's asymmetry, from 0 to 1, and near 1 the sign of C_Q means little. Q is 2.85783 for ²H, −25.58 for ¹⁷O, 772 for ¹¹⁵In, 107 for ⁷¹Ga and 122 for ⁶⁷Zn, in mb (Pyykkö, Mol. Phys. 116, 1328, 2018), the last good to 8%. The cores are frozen, so their polarisation is left out. Semicore r²SCAN frees the s and p shells under the metals' d shells, with their _sv_GW potentials at 520 eV. In, Ga and Zn count as bonded to O within 2.65, 2.35 and 2.5 Å, and to H within 2.45, 2.2 and 2.25, and H to O within 1.3. Against PySCF's r²SCAN with all electrons in 11 small molecules, the gradients at In, Ga and Zn were on average 10 to 12% too small with the usual potentials, and 2 to 4% with semicore ones, which free the next s and p shells. With either they were about 4% too small at O, and 3% too large at H. In four cells of amorphous InGaZnO₄, semicore potentials raised In's by 10%, Ga's by 9% and Zn's by 4%. No value here is corrected for that. In five defects' cells with the usual potentials, a cutoff of 600 eV or four k-points moved an element's in r²SCAN by under 1% on average. No larger cell was tried, and no second code has repeated a film. Against seven measured couplings of Zn, Ga and O in crystalline oxides and hydroxides, r²SCAN's median miss was 20%, which misses our bar of 15%, LAK's 20% and HSE06's 18%. r²SCAN's were 20 to 26% too small at three Ga, 43% at the one Zn, and up to 17% too large at three O. With semicore potentials, which we tried afterwards, its median miss was 18%. We found none at In or H, or in a film. The methods share their atoms, so they can agree on a difference that is only the sample's scatter."], "members": [{"member": "In:Ga:Zn = 1:3:2, cooled at 10 K/ps", "note": "Over 8 values, with a standard error of about 8.", "r²SCAN": 208.0, "LAK": 206.0, "HSE06": 220.0, "semicore r²SCAN": 227.0}, {"member": "In:Ga:Zn = 1:3:6, cooled at 10 K/ps", "note": "Over 8 values, with a standard error of about 11.", "r²SCAN": 207.0, "LAK": 205.0, "HSE06": 219.0, "semicore r²SCAN": 227.0}], "agreement": {"margin": 16.0, "all methods": {"on_each_member's_sign": {"agree": 2, "disagree": 0}, "on_each_pair's_order": {"agree": 0, "disagree": 0, "too_close_to_tell": 1}}, "LAK against r²SCAN": {"on_each_member's_sign": {"agree": 2, "disagree": 0}, "on_each_pair's_order": {"agree": 0, "disagree": 0, "too_close_to_tell": 1}, "mean_difference": -2.0, "mean_absolute_difference_as_percent_of_the_mean_size": 1.0, "mean_absolute_difference_in_changes_between_members_as_percent_of_their_mean_size": null}, "HSE06 against r²SCAN": {"on_each_member's_sign": {"agree": 2, "disagree": 0}, "on_each_pair's_order": {"agree": 0, "disagree": 0, "too_close_to_tell": 1}, "mean_difference": 12.0, "mean_absolute_difference_as_percent_of_the_mean_size": 5.8, "mean_absolute_difference_in_changes_between_members_as_percent_of_their_mean_size": null}, "semicore r²SCAN against r²SCAN": {"on_each_member's_sign": {"agree": 2, "disagree": 0}, "on_each_pair's_order": {"agree": 0, "disagree": 0, "too_close_to_tell": 1}, "mean_difference": 19.5, "mean_absolute_difference_as_percent_of_the_mean_size": 9.4, "mean_absolute_difference_in_changes_between_members_as_percent_of_their_mean_size": null}}}, {"quantity": "the mean over a film of the mean size of ¹⁷O's C_Q over a cell's atoms, in MHz", "methods_and_checks": ["Plane-wave PAW DFT in VASP 6.6.1, with the potentials In_d, Ga_d_GW, Zn, O and H, at 450 eV, in a periodic amorphous cell of about 72 metal atoms, made self-consistent at the one k-point (¼, ¼, ¼). Each run begins with a rough one in PBEsol, which in a charged cell gives a BRMIX warning, as it starts from neutral atoms. Every run is a single point at a structure that r²SCAN relaxed in our DFT code, in a cell that a learned potential had quenched. r²SCAN and LAK are meta-GGAs, and HSE06 is a screened hybrid. A quadrupole coupling, as NMR sees it, is C_Q = eQV_zz/h, where V_zz is the largest principal value in size of the electric field gradient at the nucleus, with the atoms at rest and no spin. η is that tensor's asymmetry, from 0 to 1, and near 1 the sign of C_Q means little. Q is 2.85783 for ²H, −25.58 for ¹⁷O, 772 for ¹¹⁵In, 107 for ⁷¹Ga and 122 for ⁶⁷Zn, in mb (Pyykkö, Mol. Phys. 116, 1328, 2018), the last good to 8%. The cores are frozen, so their polarisation is left out. Semicore r²SCAN frees the s and p shells under the metals' d shells, with their _sv_GW potentials at 520 eV. In, Ga and Zn count as bonded to O within 2.65, 2.35 and 2.5 Å, and to H within 2.45, 2.2 and 2.25, and H to O within 1.3. Against PySCF's r²SCAN with all electrons in 11 small molecules, the gradients at In, Ga and Zn were on average 10 to 12% too small with the usual potentials, and 2 to 4% with semicore ones, which free the next s and p shells. With either they were about 4% too small at O, and 3% too large at H. In four cells of amorphous InGaZnO₄, semicore potentials raised In's by 10%, Ga's by 9% and Zn's by 4%. No value here is corrected for that. In five defects' cells with the usual potentials, a cutoff of 600 eV or four k-points moved an element's in r²SCAN by under 1% on average. No larger cell was tried, and no second code has repeated a film. Against seven measured couplings of Zn, Ga and O in crystalline oxides and hydroxides, r²SCAN's median miss was 20%, which misses our bar of 15%, LAK's 20% and HSE06's 18%. r²SCAN's were 20 to 26% too small at three Ga, 43% at the one Zn, and up to 17% too large at three O. With semicore potentials, which we tried afterwards, its median miss was 18%. We found none at In or H, or in a film. The methods share their atoms, so they can agree on a difference that is only the sample's scatter."], "members": [{"member": "In:Ga:Zn = 1:3:2, cooled at 10 K/ps", "note": "Over 8 values, with a standard error of about 0.05.", "r²SCAN": 4.19, "LAK": 3.92, "HSE06": 4.35, "semicore r²SCAN": 4.2}, {"member": "In:Ga:Zn = 1:3:6, cooled at 10 K/ps", "note": "Over 8 values, with a standard error of about 0.07.", "r²SCAN": 3.58, "LAK": 3.37, "HSE06": 3.72, "semicore r²SCAN": 3.59}], "agreement": {"margin": 0.1, "all methods": {"on_each_member's_sign": {"agree": 2, "disagree": 0}, "on_each_pair's_order": {"agree": 1, "disagree": 0}}, "LAK against r²SCAN": {"on_each_member's_sign": {"agree": 2, "disagree": 0}, "on_each_pair's_order": {"agree": 1, "disagree": 0}, "mean_difference": -0.24, "mean_absolute_difference_as_percent_of_the_mean_size": 6.2, "mean_absolute_difference_in_changes_between_members_as_percent_of_their_mean_size": 9.8}, "HSE06 against r²SCAN": {"on_each_member's_sign": {"agree": 2, "disagree": 0}, "on_each_pair's_order": {"agree": 1, "disagree": 0}, "mean_difference": 0.15, "mean_absolute_difference_as_percent_of_the_mean_size": 3.9, "mean_absolute_difference_in_changes_between_members_as_percent_of_their_mean_size": 3.3}, "semicore r²SCAN against r²SCAN": {"on_each_member's_sign": {"agree": 2, "disagree": 0}, "on_each_pair's_order": {"agree": 1, "disagree": 0}, "mean_difference": 0.01, "mean_absolute_difference_as_percent_of_the_mean_size": 0.3, "mean_absolute_difference_in_changes_between_members_as_percent_of_their_mean_size": 0.0}}}, {"quantity": "the mean over a film of the mean size of ⁶⁷Zn's C_Q over a cell's atoms, in MHz", "methods_and_checks": ["Plane-wave PAW DFT in VASP 6.6.1, with the potentials In_d, Ga_d_GW, Zn, O and H, at 450 eV, in a periodic amorphous cell of about 72 metal atoms, made self-consistent at the one k-point (¼, ¼, ¼). Each run begins with a rough one in PBEsol, which in a charged cell gives a BRMIX warning, as it starts from neutral atoms. Every run is a single point at a structure that r²SCAN relaxed in our DFT code, in a cell that a learned potential had quenched. r²SCAN and LAK are meta-GGAs, and HSE06 is a screened hybrid. A quadrupole coupling, as NMR sees it, is C_Q = eQV_zz/h, where V_zz is the largest principal value in size of the electric field gradient at the nucleus, with the atoms at rest and no spin. η is that tensor's asymmetry, from 0 to 1, and near 1 the sign of C_Q means little. Q is 2.85783 for ²H, −25.58 for ¹⁷O, 772 for ¹¹⁵In, 107 for ⁷¹Ga and 122 for ⁶⁷Zn, in mb (Pyykkö, Mol. Phys. 116, 1328, 2018), the last good to 8%. The cores are frozen, so their polarisation is left out. Semicore r²SCAN frees the s and p shells under the metals' d shells, with their _sv_GW potentials at 520 eV. In, Ga and Zn count as bonded to O within 2.65, 2.35 and 2.5 Å, and to H within 2.45, 2.2 and 2.25, and H to O within 1.3. Against PySCF's r²SCAN with all electrons in 11 small molecules, the gradients at In, Ga and Zn were on average 10 to 12% too small with the usual potentials, and 2 to 4% with semicore ones, which free the next s and p shells. With either they were about 4% too small at O, and 3% too large at H. In four cells of amorphous InGaZnO₄, semicore potentials raised In's by 10%, Ga's by 9% and Zn's by 4%. No value here is corrected for that. In five defects' cells with the usual potentials, a cutoff of 600 eV or four k-points moved an element's in r²SCAN by under 1% on average. No larger cell was tried, and no second code has repeated a film. Against seven measured couplings of Zn, Ga and O in crystalline oxides and hydroxides, r²SCAN's median miss was 20%, which misses our bar of 15%, LAK's 20% and HSE06's 18%. r²SCAN's were 20 to 26% too small at three Ga, 43% at the one Zn, and up to 17% too large at three O. With semicore potentials, which we tried afterwards, its median miss was 18%. We found none at In or H, or in a film. The methods share their atoms, so they can agree on a difference that is only the sample's scatter."], "members": [{"member": "In:Ga:Zn = 1:3:2, cooled at 10 K/ps", "note": "Over 8 values, with a standard error of about 0.4.", "r²SCAN": 21.7, "LAK": 22.1, "HSE06": 22.3, "semicore r²SCAN": 22.5}, {"member": "In:Ga:Zn = 1:3:6, cooled at 10 K/ps", "note": "Over 8 values, with a standard error of about 0.5.", "r²SCAN": 22.3, "LAK": 22.7, "HSE06": 22.8, "semicore r²SCAN": 23.1}], "agreement": {"margin": 0.7, "all methods": {"on_each_member's_sign": {"agree": 2, "disagree": 0}, "on_each_pair's_order": {"agree": 0, "disagree": 0, "too_close_to_tell": 1}}, "LAK against r²SCAN": {"on_each_member's_sign": {"agree": 2, "disagree": 0}, "on_each_pair's_order": {"agree": 0, "disagree": 0, "too_close_to_tell": 1}, "mean_difference": 0.4, "mean_absolute_difference_as_percent_of_the_mean_size": 1.8, "mean_absolute_difference_in_changes_between_members_as_percent_of_their_mean_size": null}, "HSE06 against r²SCAN": {"on_each_member's_sign": {"agree": 2, "disagree": 0}, "on_each_pair's_order": {"agree": 0, "disagree": 0, "too_close_to_tell": 1}, "mean_difference": 0.55, "mean_absolute_difference_as_percent_of_the_mean_size": 2.5, "mean_absolute_difference_in_changes_between_members_as_percent_of_their_mean_size": null}, "semicore r²SCAN against r²SCAN": {"on_each_member's_sign": {"agree": 2, "disagree": 0}, "on_each_pair's_order": {"agree": 0, "disagree": 0, "too_close_to_tell": 1}, "mean_difference": 0.8, "mean_absolute_difference_as_percent_of_the_mean_size": 3.6, "mean_absolute_difference_in_changes_between_members_as_percent_of_their_mean_size": null}}}, {"quantity": "the mean over a film of the mean size of ⁷¹Ga's C_Q over a cell's atoms, in MHz", "methods_and_checks": ["Plane-wave PAW DFT in VASP 6.6.1, with the potentials In_d, Ga_d_GW, Zn, O and H, at 450 eV, in a periodic amorphous cell of about 72 metal atoms, made self-consistent at the one k-point (¼, ¼, ¼). Each run begins with a rough one in PBEsol, which in a charged cell gives a BRMIX warning, as it starts from neutral atoms. Every run is a single point at a structure that r²SCAN relaxed in our DFT code, in a cell that a learned potential had quenched. r²SCAN and LAK are meta-GGAs, and HSE06 is a screened hybrid. A quadrupole coupling, as NMR sees it, is C_Q = eQV_zz/h, where V_zz is the largest principal value in size of the electric field gradient at the nucleus, with the atoms at rest and no spin. η is that tensor's asymmetry, from 0 to 1, and near 1 the sign of C_Q means little. Q is 2.85783 for ²H, −25.58 for ¹⁷O, 772 for ¹¹⁵In, 107 for ⁷¹Ga and 122 for ⁶⁷Zn, in mb (Pyykkö, Mol. Phys. 116, 1328, 2018), the last good to 8%. The cores are frozen, so their polarisation is left out. Semicore r²SCAN frees the s and p shells under the metals' d shells, with their _sv_GW potentials at 520 eV. In, Ga and Zn count as bonded to O within 2.65, 2.35 and 2.5 Å, and to H within 2.45, 2.2 and 2.25, and H to O within 1.3. Against PySCF's r²SCAN with all electrons in 11 small molecules, the gradients at In, Ga and Zn were on average 10 to 12% too small with the usual potentials, and 2 to 4% with semicore ones, which free the next s and p shells. With either they were about 4% too small at O, and 3% too large at H. In four cells of amorphous InGaZnO₄, semicore potentials raised In's by 10%, Ga's by 9% and Zn's by 4%. No value here is corrected for that. In five defects' cells with the usual potentials, a cutoff of 600 eV or four k-points moved an element's in r²SCAN by under 1% on average. No larger cell was tried, and no second code has repeated a film. Against seven measured couplings of Zn, Ga and O in crystalline oxides and hydroxides, r²SCAN's median miss was 20%, which misses our bar of 15%, LAK's 20% and HSE06's 18%. r²SCAN's were 20 to 26% too small at three Ga, 43% at the one Zn, and up to 17% too large at three O. With semicore potentials, which we tried afterwards, its median miss was 18%. We found none at In or H, or in a film. The methods share their atoms, so they can agree on a difference that is only the sample's scatter."], "members": [{"member": "In:Ga:Zn = 1:3:2, cooled at 10 K/ps", "note": "Over 8 values, with a standard error of about 0.4.", "r²SCAN": 16.1, "LAK": 16.1, "HSE06": 16.7, "semicore r²SCAN": 17.5}, {"member": "In:Ga:Zn = 1:3:6, cooled at 10 K/ps", "note": "Over 8 values, with a standard error of about 0.7.", "r²SCAN": 16.1, "LAK": 16.2, "HSE06": 16.8, "semicore r²SCAN": 17.6}], "agreement": {"margin": 1.0, "all methods": {"on_each_member's_sign": {"agree": 2, "disagree": 0}, "on_each_pair's_order": {"agree": 0, "disagree": 0, "too_close_to_tell": 1}}, "LAK against r²SCAN": {"on_each_member's_sign": {"agree": 2, "disagree": 0}, "on_each_pair's_order": {"agree": 0, "disagree": 0, "too_close_to_tell": 1}, "mean_difference": 0.05, "mean_absolute_difference_as_percent_of_the_mean_size": 0.3, "mean_absolute_difference_in_changes_between_members_as_percent_of_their_mean_size": null}, "HSE06 against r²SCAN": {"on_each_member's_sign": {"agree": 2, "disagree": 0}, "on_each_pair's_order": {"agree": 0, "disagree": 0, "too_close_to_tell": 1}, "mean_difference": 0.65, "mean_absolute_difference_as_percent_of_the_mean_size": 4.0, "mean_absolute_difference_in_changes_between_members_as_percent_of_their_mean_size": null}, "semicore r²SCAN against r²SCAN": {"on_each_member's_sign": {"agree": 2, "disagree": 0}, "on_each_pair's_order": {"agree": 0, "disagree": 0, "too_close_to_tell": 1}, "mean_difference": 1.45, "mean_absolute_difference_as_percent_of_the_mean_size": 9.0, "mean_absolute_difference_in_changes_between_members_as_percent_of_their_mean_size": null}}}]}